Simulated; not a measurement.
{"formula": "Zn2V3O8", "space_group": "P1", "property": "surface energy and band edges", "of": {"face": "(-1 1 1)", "terminations": ["half a plane of O, with O at 0.50 Å, O at 0.78 Å, V at 1.07 Å and Zn at 1.25 Å beneath it as cut", "half a plane of O, with O at 0.26 Å, V at 0.60 Å and Zn at 0.81 Å beneath it as cut"]}, "method": {"name": "r²SCAN+U (U = 1 eV on V) on a slab", "program": "dft"}, "notes": ["Those differ slightly, which adds to the error of any difference between the runs, and can by itself fail a check.", "The cut leaves half of one plane on each side, and a face that ends in a whole plane can have very different values.", "The cut breaks 8.9 V–O (1.77 to 2.09 Å) and 5.6 Zn–O (1.96 to 1.98 Å) bonds per nm², for the two new faces together.", "The slab's two sides differ, so its energy and stress are their means, and any pair of numbers is in the order of the terminations.", "With a U, the d or f electrons at a face may have several states, and no other was sought.", "The slab is bare and stoichiometric. A learned potential (PET-OMat) chose its cut.", "The remaining notes are on the crystal's structure and ground state.", "r²SCAN+U can choose the wrong magnetic order, or give one to a crystal that really has none.", "A U can give moments to a compound with one d electron that really has none, as it does the metal SrVO₃, and VO₂, whose ions really pair.", "With a U, an order of the d orbitals can distort a crystal far more than it really does."], "caution": "Some of these results are doubtful; see the notes after them.", "values": {"mean_surface_energy_J_per_m2": null, "ionisation_energy_eV": null, "electron_affinity_eV": null}, "structure": {"cell": {"a": 4.987, "b": 5.876, "c": 5.894, "alpha": 60.18, "beta": 89.2, "gamma": 72.54}, "sites": [["Zn", "1a", 0, 0, 0], ["Zn", "1a", 0.2793, 0.2439, 0.3809], ["V", "1a", 0.1148, 0.644, 0.677], ["V", "1a", 0.6235, 0.6022, 0.9562], ["V", "1a", 0.6321, 0.6177, 0.4164], ["O", "1a", 0.392, 0.4197, 0.5555], ["O", "1a", 0.3928, 0.8435, 0.5782], ["O", "1a", 0.3993, 0.4041, 0.0271], ["O", "1a", 0.42, 0.8452, 0.0694], ["O", "1a", 0.8636, 0.4021, 0.2879], ["O", "1a", 0.8798, 0.8292, 0.3446], ["O", "1a", 0.8825, 0.4028, 0.7869], ["O", "1a", 0.8982, 0.8279, 0.8132]], "relaxed_in": "r²SCAN+U (U = 1 eV on V)", "starting_structure": "a calculated one from the Alexandria database", "slab": {"atoms": 156, "thickness_A": 18.8, "surface_cell": {"a": 8.77, "b": 10.65, "gamma": 74.1}}}, "ground_state": {"method": "r²SCAN+U", "program": "dft", "energy_above_hull_meV_per_atom": 30, "magnetic_order": "ferrimagnetic"}, "notes_on_the_results": {"notes": ["As cut, the slab has an electric field inside, from a polar cut or from charge that passes between its sides, and it wasn't relaxed. Another termination of this face needn't have one. Such a field tilts a slab's levels, and makes its energy depend on its thickness. So its figures are unreliable, and none is given as a value.", "The remaining notes are on the crystal's structure and ground state.", "The crystal's relaxation began in space group C2/m with 13 atoms in the primitive cell, and didn't keep that symmetry.", "Against the structure on which the magnetic orders were first compared, the lowest one's relaxation strains the crystal by up to 1.6% and shifts atoms by up to 0.14 Å."], "on_the_method": {"known_error": "None applies, since it gives no value."}}, "run_times": {"this_property": ["The learned potential PET-OMat, first guess at the structure, which DFT may not use (26 atoms): 14 s on 4 vCPUs (AMD EPYC).", "The learned potential PET-OMat, screening and relaxations of candidate slabs, 7 runs: from 7 s (at most 96 atoms) to 4.7 min (at most 96 atoms, 7 faces) on 16 vCPUs, summing to 17 min.", "r²SCAN+U single point, 17 runs (spin-polarised): from 22 s (26 atoms, 48 k-points) to 24 min (156 atoms, 6 k-points, cell with vacuum) on 16 vCPUs (AMD EPYC), summing to 72 min.", "r²SCAN+U single point, 5 runs (spin-polarised, cell with vacuum): from 7.2 min (130 atoms, 8 k-points) to 2.8 h (156 atoms, 42 k-points) on 32 vCPUs, summing to 6.9 h.", "r²SCAN+U relaxation in a fixed cell, 7 runs (spin-polarised): from 59 s (26 atoms, 48 k-points, 7 steps) to 14 min (130 atoms, 12 k-points, cell with vacuum, 8 steps) on 16 vCPUs (AMD EPYC), summing to 51 min.", "r²SCAN+U single point, 3 runs (spin-polarised, cell with vacuum): from 24 min (130 atoms, 8 k-points) to 96 min (156 atoms, 6 k-points) on 32 vCPUs (AMD EPYC), summing to 2.4 h.", "r²SCAN+U single point, out of memory (156 atoms, 40 k-points, spin-polarised, cell with vacuum): 2.1 min on 32 vCPUs (Intel Xeon).", "r²SCAN+U relaxation in a fixed cell, with its SCF unconverged (78 atoms, 6 k-points, spin-polarised, cell with vacuum): 14 min on 16 vCPUs (AMD EPYC).", "r²SCAN+U relaxation in a fixed cell (78 atoms, 6 k-points, spin-polarised, cell with vacuum, 22 steps): 2.7 h on 32 vCPUs (AMD EPYC).", "r²SCAN+U single point with band energies, 2 runs (130 atoms, 15 k-points, bands at 17 k-points, spin-polarised, cell with vacuum): 10 to 11 min each on 16 vCPUs (AMD EPYC).", "r²SCAN+U single point with band energies (13 atoms, 64 k-points, bands at 1 k-point, spin-polarised): 34 s on 4 vCPUs (AMD EPYC).", "HSE06 single point with band energies (13 atoms, 64 k-points, bands at 5 k-points, spin-polarised): 87 s on 16 vCPUs (AMD EPYC).", "HSE06 single point, 2 runs (78 atoms, 6 k-points, spin-polarised, cell with vacuum): 79 min to 1.8 h each on 32 vCPUs (AMD EPYC).", "Together these used 533 vCPU-hours.", "These runs were for 6 cuts of its faces together."]}}